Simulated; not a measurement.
{"formula": "Fe3OF5", "space_group": "C2/m", "property": "dielectric response", "method": {"name": "r²SCAN+U (U = 2.5 eV on Fe) finite displacements for the vibrations and the Born charges, by forces and Berry phases, and HSE06 perturbation theory for the electronic permittivity, at 0 K, in its magnetic order", "program": "dft", "known_error": "In our tests of this method on magnetic insulators in which HSE06 gave a value, most of them with a U, the electronic permittivity was typically 5% from the measured one (12 crystals, whose mean errors reached 10%), and the static one typically 7% (15, many measured at room temperature, whose mean errors reached 21%)."}, "notes": ["Perturbation theory here doesn't take r²SCAN with spin, so the electronic permittivity is HSE06's, on the same structure.", "The indices and the reflectance, at normal incidence, hold well below the gap and above the vibrations, and the polarisability is by Clausius and Mossotti's relation. A single permittivity is a mean over directions, and the single index and the reflectance follow from the mean electronic permittivity. The principal indices are listed lowest first, and the birefringence is their spread.", "Tensors have x along a and y in the plane of a and b, and a Born tensor is that of the atom at its site's listed position, with a row for each direction of the field. An element's sites are numbered in the structure's order.", "The listed frequencies are harmonic, at Γ and transverse, with each degenerate set given once. Stability away from Γ wasn't calculated.", "The remaining notes are on the crystal's structure and ground state.", "In our tests on five chlorides and bromides, the gap in r²SCAN with a U was up to 1.5 eV too narrow. We have tested no fluoride, whose gap may be several eV too narrow.", "r²SCAN+U can choose the wrong magnetic order, or give one to a crystal that really has none."], "caution": "Some of these results are doubtful; see the notes after them.", "values": {"static_permittivity": 8.19, "electronic_permittivity": 2.91, "ionic_permittivity": 5.28, "refractive_index": 1.71, "principal_refractive_indices": [1.644, 1.724, 1.751], "birefringence": 0.107, "reflectance_below_the_gap": 0.068, "electronic_polarisability_Å3_per_formula_unit": 9.85, "static_permittivity_tensor": [[8.4, 0, -0.15], [0, 7.78, 0], [-0.15, 0, 8.4]], "electronic_permittivity_tensor": [[3.03, 0, -0.05], [0, 2.7, 0], [-0.05, 0, 3.01]], "born_charges_e": [{"site": "Fe1", "mean": 2.41, "tensor": [[2.23, 0, 0.38], [0, 2.72, 0], [0.38, 0, 2.28]]}, {"site": "Fe2", "mean": 2.29, "tensor": [[2.61, 0, -0.23], [0, 2.22, 0], [-0.2, 0, 2.05]]}, {"site": "Fe3", "mean": 2.4, "tensor": [[2.48, 0, -0.29], [0, 1.99, 0], [-0.25, 0, 2.73]]}, {"site": "Fe4", "mean": 3.16, "tensor": [[3.12, 0, 0.55], [0, 3.2, 0], [0.57, 0, 3.17]]}, {"site": "O", "mean": -1.63, "tensor": [[-2.0, 0, 0.09], [0, -0.96, 0], [0.09, 0, -1.94]]}, {"site": "F1", "mean": -1.21, "tensor": [[-0.8, 0, -0.08], [0, -1.65, 0], [-0.3, 0, -1.18]]}, {"site": "F2", "mean": -1.28, "tensor": [[-1.8, 0, 0.1], [0, -0.72, 0], [0.02, 0, -1.31]]}, {"site": "F3", "mean": -1.35, "tensor": [[-1.42, 0, 0.09], [0, -0.69, 0], [0.12, 0, -1.94]]}, {"site": "F4", "mean": -1.22, "tensor": [[-1.0, 0.31, -0.27], [0.08, -1.82, 0.06], [-0.17, 0.14, -0.85]]}], "infrared_active_frequencies_cm-1": [101, 115, 140, 146, 162, 167, 172, 193, 199, 201, 218, 250, 263, 277, 295, 309, 315, 318, 340, 345, 376, 402, 404, 447, 453, 585, 647], "permittivity_that_each_adds": [0.01, 0.0, 0.01, 0.07, 0.03, 0.0, 1.12, 0.09, 0.01, 0.83, 0.08, 0.0, 0.01, 0.85, 0.41, 0.11, 0.09, 0.03, 0.11, 0.14, 0.3, 0.29, 0.23, 0.03, 0.2, 0.07, 0.14], "other_optical_frequencies_cm-1": [78, 113, 122, 141, 167, 173, 191, 215, 238, 257, 258, 266, 271, 279, 304, 319, 353, 362, 388, 405, 452, 479, 485, 736], "highest_polar_longitudinal_frequency_cm-1": 703}, "structure": {"cell": {"a": 9.174, "b": 6.738, "c": 7.283, "beta": 109.76}, "sites": [["Fe", "2a", 0, 0, 0], ["Fe", "2c", 0, 0, 0.5], ["Fe", "4i", 0.338, 0, 0.8255], ["Fe", "4i", 0.3562, 0, 0.3468], ["O", "4i", 0.4292, 0, 0.6251], ["F", "4g", 0, 0.2913, 0], ["F", "4i", 0.12, 0, 0.3131], ["F", "4i", 0.2463, 0, 0.047], ["F", "8j", 0.1598, 0.2041, 0.6789]], "relaxed_in": "r²SCAN+U (U = 2.5 eV on Fe)", "starting_structure": "a calculated one from the Alexandria database"}, "ground_state": {"method": "r²SCAN+U", "program": "dft", "energy_above_hull_meV_per_atom": 14, "magnetic_order": "ferrimagnetic"}, "notes_on_the_results": {"notes": ["Of the 5.28 that the ions add to the mean permittivity, 1.12 comes from the vibration at 172 cm⁻¹ (kinetic energy 66% F and 33% Fe), 0.85 from that at 277 cm⁻¹ (75% F and 24% Fe) and 0.83 from that at 201 cm⁻¹ (52% F, 31% Fe and 17% O). The polar vibrations' mean frequency, weighted by what each adds and taken over inverse squares, is 238 cm⁻¹.", "The lowest optical vibration's kinetic energy is 84% F and 14% O, and the highest one's 93% O.", "Where the gap without exact exchange is narrow or closed, as it is here, HSE06's electronic permittivity can be far off.", "The structure's symmetry forbids piezoelectricity.", "For comparison, the crystal was relaxed again and calculated wholly in PBEsol, with a U of 3.5 eV on Fe. Its volume there is 0.2% smaller. Its gap on the k-mesh is then 0.99 eV. That gives a mean electronic permittivity of 3.48 and a static one of 9.39, with the lowest vibration at 78 cm⁻¹. That relaxation, and any run in PBEsol with phonons or Berry phases, count in this record's times, but not in its values."]}, "run_times": {"this_property": ["r²SCAN+U finite-difference Γ-point phonons with their ground state (18 atoms, 75 k-points, spin-polarised): 17 min on 16 vCPUs (Intel Xeon).", "r²SCAN+U single point with Berry-phase polarisation, 34 runs (18 atoms, 100 k-points, spin-polarised): 7 to 77 s each on 16 vCPUs, summing to 21 min.", "HSE06 single point (18 atoms, 18 k-points, spin-polarised): 2.4 min on 16 vCPUs (AMD EPYC).", "HSE06 DFPT permittivity and Born charges with their ground state (18 atoms, 18 k-points, further k-points of its own for the field's response, spin-polarised): 5.2 min on 16 vCPUs (AMD EPYC).", "PBEsol+U single point, 4 runs (18 atoms, spin-polarised): from 10 s (30 k-points, light settings) to 24 s (48 k-points) on 4 vCPUs (AMD EPYC), summing to 64 s.", "PBEsol+U single point, 2 runs (18 atoms, spin-polarised): 15 s (192 k-points) and 21 s (240 k-points) on 16 vCPUs (AMD EPYC).", "PBEsol+U search for the lowest filling of the orbitals, 2 runs (18 atoms, 16 k-points, spin-polarised, light settings): 10 to 41 s each on 4 vCPUs (AMD EPYC).", "PBEsol+U relaxation, 2 runs (18 atoms, spin-polarised): 13 s (48 k-points, 5 steps) and 14 s (96 k-points, 2 steps) on 16 vCPUs (AMD EPYC).", "PBEsol+U single point with band energies, 2 runs (18 atoms, 192 k-points, spin-polarised): 20 s (bands at 47 k-points) and 29 s (bands at 181 k-points) on 16 vCPUs (AMD EPYC).", "PBEsol+U DFPT Γ-point phonons, permittivity and Born charges with their ground state (18 atoms, 147 k-points, 256-point k-mesh for the field's response in a reduced basis, spin-polarised): 1.8 h on 16 vCPUs (Intel Xeon).", "Together these used 41 vCPU-hours."]}}